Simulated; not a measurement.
{"formula": "Tl3FeCl6", "space_group": "Cmc2_1", "property": "Bader charges", "method": {"name": "r²SCAN+U+rVV10 (U = 2.5 eV on Fe), with Bader's analysis of the density", "program": "our DFT code", "known_error": "In our tests on over 100 crystals, our DFT code's and VASP's mean charges of an element differed by 0.01 e in the median, and by about 0.3 e at most, in perchlorates, where our DFT code's match a calculation with all the electrons."}, "notes": ["Sites are numbered by element in the order of the structure's list, and are given only where an element's atoms differ by 0.05 e or more.", "A Bader charge is not an oxidation state: in a salt it's usually smaller, and in an alloy it also counts how the atoms share the space.", "Our own script averages the atoms' charges, and gives any maximum of the density on a bond between two like atoms of a non-metal or metalloid to those atoms.", "The values leave out spin–orbit coupling.", "The remaining notes are on the crystal's structure and ground state.", "In our tests on five chlorides and bromides, the gap in r²SCAN with a U was up to 1.5 eV too narrow.", "r²SCAN+U+rVV10 can choose the wrong magnetic order, or give one to a crystal that really has none."], "caution": "The crystal's structure or ground state is in some doubt; see the notes after the results.", "structure": {"cell": {"a": 11.021, "b": 15.642, "c": 7.473}, "sites": [["Tl", "4a", 0, 0.0999, 0], ["Tl", "8b", 0.1791, 0.4055, 0.0252], ["Fe", "4a", 0, 0.2941, 0.5841], ["Cl", "4a", 0, 0.2647, 0.2977], ["Cl", "4a", 0, 0.4349, 0.6296], ["Cl", "8b", 0.1635, 0.2431, 0.7186], ["Cl", "8b", 0.1701, 0.009, 0.2655]], "relaxed_in": "r²SCAN+U+rVV10 (U = 2.5 eV on Fe)", "starting_structure": "a calculated one from the Alexandria database"}, "values": {"mean_charges_e": {"Tl": 0.75, "Fe": 1.6, "Cl": -0.64}, "charges_of_unlike_sites_e": {"Cl1": -0.61, "Cl2": -0.63, "Cl3": -0.61, "Cl4": -0.69}, "mean_basin_volumes_Å3": {"Tl": 32.7, "Fe": 11.3, "Cl": 33.8}}, "ground_state": {"method": "r²SCAN+U+rVV10", "program": "our DFT code", "energy_above_hull_meV_per_atom": 67, "magnetic_order": "antiferromagnetic"}, "notes_on_the_results": {"notes": ["The basins leave out 3% of the cell, where the density is under 0.001 electrons per bohr³.", "The remaining notes are on the crystal's structure and ground state.", "The crystal's relaxation moved far from the starting structure.", "The crystal's strongest bonds, judged by their lengths, formed chains before its relaxation, and now form a three-dimensional network."]}, "run_times": {"this_property": ["Our DFT code, r²SCAN+U+rVV10 single point with Bader charges (40 atoms, 36 k-points, spin-polarised): 3.0 min on 16 vCPUs (Intel Xeon)."]}}